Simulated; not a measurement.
{"formula": "LiMn3F7", "space_group": "Cmcm", "property": "magnetic ground state among collinear orders", "method": {"name": "r²SCAN+U (U = 1.7 eV on Mn)", "program": "dft", "known_error": "On oxides and halides with a U in our tests, it told rightly whether a magnet has a net moment or is an antiferromagnet in 158 of 184, missed measured ordered moments by 0.3 μB on average, and gave an order to 10 of 11 that really have none. Its competing phases and elements may have used any of our builds. Put on one zero, their energies agreed within 0.13 meV per atom in nine of ten, but about one magnetic run in fifty ended in another state."}, "notes": ["The moments are spins alone, and a site's is that within a sphere whose radius is about 0.4 of its atom's shortest bond.", "A label such as Mn1 counts that element's sites, in the structure's order.", "In our tests on five chlorides and bromides, the gap in r²SCAN with a U was up to 1.5 eV too narrow. We have tested no fluoride, whose gap may be several eV too narrow."], "caution": "Some of these results are doubtful; see the notes after them.", "structure": {"cell": {"a": 7.282, "b": 10.038, "c": 6.999}, "sites": [["Li", "4a", 0, 0, 0], ["Mn", "4b", 0, 0.5, 0], ["Mn", "8g", 0.2251, 0.2289, 0.25], ["F", "4c", 0, 0.0917, 0.25], ["F", "4c", 0, 0.3724, 0.25], ["F", "4c", 0, 0.6375, 0.25], ["F", "16h", 0.23, 0.1254, 0.5277]], "relaxed_in": "r²SCAN+U (U = 1.7 eV on Mn)", "starting_structure": "a calculated one from the Alexandria database"}, "values": {"magnetic_order": "antiferromagnetic", "kind_of_order_is_decided_in_this_method": true, "net_moment_μB_per_formula_unit": 0.0, "site_moments_μB": {"Mn1": [4.34, -4.34], "Mn2": [4.29, -4.29], "F1": [0.05, -0.05], "F3": [0.08, -0.08]}, "list_of_orders": [{"order": "the ground state's order (spins opposed in none of the Mn2–Mn2 pairs at 3.28 Å, none of the Mn1–Mn1 pairs at 3.50 Å, all of the Mn2–Mn2 pairs at 3.54 Å and none at 4.00 Å)", "energy_meV_per_magnetic_atom": -7.4}, {"order": "spins opposed in all of the Mn2–Mn2 pairs at 3.28 Å, all of the Mn1–Mn1 pairs at 3.50 Å, all of the Mn2–Mn2 pairs at 3.54 Å and all at 4.00 Å", "energy_meV_per_magnetic_atom": -5.0}, {"order": "spins opposed in all of the Mn2–Mn2 pairs at 3.28 Å, none of the Mn1–Mn1 pairs at 3.50 Å, all of the Mn2–Mn2 pairs at 3.54 Å and all at 4.00 Å", "energy_meV_per_magnetic_atom": -5.0}, {"order": "parallel spins", "energy_meV_per_magnetic_atom": 0}]}, "ground_state": {"method": "r²SCAN+U", "program": "dft", "energy_above_hull_meV_per_atom": 64}, "notes_on_the_results": {"notes": ["By their coarse meshes of k-points, the list's energies can be several meV off.", "Spins are parallel out to 3.51 Å, and opposed in all of the Mn2–Mn2 pairs at 3.54 Å and in all of the Mn1–Mn2 pairs at 3.63 Å.", "This is the lowest state found from 18 collinear starts. The list's distances and energies, per Mn, are from rougher runs with fewer k-points, on the structure relaxed from parallel spins. With the full k-points, and relaxed only where that promised a gain, this state lies 7.4 meV per Mn below parallel spins. Relaxing this order promised next to no gain, so its structure is the one to which the parallel start relaxed. In rougher runs, whose k-points may differ, another magnetic order lies only 2.8 meV per Mn above the one that is given, and has a gap in r²SCAN+U that is about 0.3 eV narrower. The list leaves out further states, from −4.6 up."]}}